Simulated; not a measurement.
{"formula": "RuRh3Ga4", "space_group": "P4/mmm", "property": "optical response and colour of a metal", "method": {"name": "r²SCAN", "program": "dft", "known_error": "In our tests on 21 metals, its reflectance near 633 nm missed the measured one by 4 percentage points in the median, but by 19 to 28 in copper, TiN and AuAl₂, and in an earlier test by 38 in VN."}, "notes": ["The spectrum is that of independent particles, without local fields or spin–orbit coupling. The free electrons' damping isn't calculated, but taken as 0.1 eV. The transitions between bands are smeared by 0.1 eV, and their lifetimes, which would smooth peaks and dips, are left out.", "A reflectance is a flat surface's at normal incidence, and the colour is that of its mirror reflection in daylight. They and ε are means over polarisations. The film is free-standing and has that mean ε, and the sunlight is AM1.5G. The sphere is far smaller than the wavelength, and a value for a range is a mean over photon energy.", "The lowest plasmon is taken as the first energy at which ε₁ rises through zero with an ε₂ under 2, or under 5 if that zero is sharp. The strongest peak of energy loss can lie far higher. Over 8 eV ε₁ often grazes zero, so the plasmon can be many eV wide, and another zero could have counted. Its energy hasn't been tested against measurement."], "values": {"unscreened_plasma_energy_of_free_electrons_eV": 4.9, "polarisation_of_plasmon_and_onset": "none, as they are those of the mean ε", "lowest_plasmon_eV": 19.51, "interband_onset_eV": null, "reflectance_percent": {"450 nm": 47, "550 nm": 47, "633 nm": 46, "650 nm": 46}, "permittivity_at_633_nm": {"ε1": 4.9, "ε2": 16}, "interband_ε2": {"0.5 eV": 16, "0.75 eV": 20, "1 eV": 20, "1.25 eV": 19, "1.5 eV": 17, "2 eV": 16, "3 eV": 13, "5 eV": 4.7}, "colour_CIELAB": {"L*": 74, "a*": -2, "b*": 0, "C*": 2}, "sunlight_absorbed_by_an_opaque_piece_percent": 48, "daylight_through_a_10_nm_film_percent": 26, "width_of_hyperbolic_range_eV": 0.0, "absorption_of_a_small_sphere_in_water_um2_per_um3": {"400 to 700 nm": 14, "700 to 1350 nm": 6.9}, "mean_interband_ε2_from_800_to_2500_nm": 19}, "structure": {"cell": {"a": 4.239, "c": 5.999}, "sites": [["Ru", "1a", 0, 0, 0], ["Rh", "1b", 0, 0, 0.5], ["Rh", "1c", 0.5, 0.5, 0], ["Rh", "1d", 0.5, 0.5, 0.5], ["Ga", "4i", 0, 0.5, 0.247]], "relaxed_in": "r²SCAN", "starting_structure": "a calculated one from the Alexandria database"}, "ground_state": {"method": "r²SCAN", "program": "dft", "energy_above_hull_meV_per_atom": 0, "magnetic_order": "none"}, "notes_on_the_results": {"notes": ["The mean ε₁ first rises through zero at 1.18 eV, but with an ε₂ of 21 that is too damped to count as a plasmon. The lowest zero that is sharp, or has little loss, is the plasmon at 19.51 eV.", "Up to 8 eV, the mean ε₂ of the transitions between bands has local peaks of 21 at 0.9 eV and 12 at 6.4 eV. It is already over 1 at 0.3 eV, the lowest energy that is looked at, so no onset is given. A clear window, in which it stays under 1 just above the plasmon, is looked for only where the plasmon lies under 5 eV.", "At 633 nm, depending on the polarisation, it reflects 47% across c and 44% along c, a contrast of 2 points by the unrounded values.", "Between 0.5 and 5 eV, a small sphere of it in water absorbs with its most prominent peak at 4.64 eV, where its cross-section for each volume is 60 μm² per μm³ and ε is 0.04 + 5.9i. The sphere's plasmon needs ε₁ near −3.5 and a small ε₂.", "From 1.06 eV to 1.31 eV, ε₁ is negative for one polarisation and positive for another. But to count as hyperbolic it has to be larger in size than ε₂ in both, and no such range is 0.05 eV wide. Within that stretch it comes nearest at 1.24 eV, where ε is 2.2 + 22i across c and −2.0 + 17i along c."]}, "run_times": {"this_property": ["r²SCAN single point with independent-particle optics (8 atoms, 500 k-points, 116 bands, k·p interpolation between the k-points): 69 s on 4 vCPUs (AMD EPYC)."]}}